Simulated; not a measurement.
{"formula": "Ca5AgSn4", "space_group": "P4/mmm", "property": "relaxed structure and formation energy", "method": {"name": "r²SCAN", "program": "dft", "known_error": "On alloys and other crystals with few anions or none in our tests, it missed measured formation enthalpies by 0.05 eV per atom and volumes by 1.5% on average. Its competing phases and elements may have used any of our builds. Put on one zero, their energies agreed within 0.13 meV per atom in nine of ten, but about one magnetic run in fifty ended in another state."}, "notes": ["A learned potential took the relaxation's first steps, and DFT finished it. No distortion of lower symmetry was looked for, except any that an order of spins or orbitals brings, so the crystal may be unstable against one.", "The values with spin–orbit coupling rest on a further run, with no atom moved. All the others leave it out.", "The hull is built from a list of measured and predicted phases of these elements, in the same method. Most of those were relaxed by a learned potential and then loosely by DFT, which in a few left the potential's cell as it was.", "In our tests the cohesive energies of 22 transition metals missed by 0.4 eV per atom on average, and a compound carries its elements' errors in proportion.", "The states at the Fermi level are averaged over about 0.1 eV.", "A label such as Ca1 counts that element's sites, in the structure's order.", "The formation energy is relative to fcc Ca, fcc Ag and grey Sn.", "Our list of phases has no other structure of this formula, so none was compared.", "r²SCAN puts grey tin, the reference for Sn, about 0.1 eV per atom too far below white tin, the metal (against the real difference in Mehl et al., arXiv:2010.07168). So a metal's formation energy can be about 0.1 eV too high for each Sn atom, as our fit to measured intermetallics also finds, with a wide scatter. That changes its energy above the hull only where elemental Sn is a competing phase."], "structure": {"cell": {"a": 3.557, "c": 21.55}, "sites": [["Ca", "1a", 0, 0, 0], ["Ca", "2g", 0, 0, 0.2075], ["Ca", "2g", 0, 0, 0.4103], ["Ag", "1d", 0.5, 0.5, 0.5], ["Sn", "2h", 0.5, 0.5, 0.1039], ["Sn", "2h", 0.5, 0.5, 0.3112]], "relaxed_in": "r²SCAN", "before_relaxation": {"source": "a calculated one from the Alexandria database", "space_group": "P4/mmm", "cell": {"a": 3.583, "c": 21.503}, "sites": [["Ca", "1a", 0, 0, 0], ["Ca", "2g", 0, 0, 0.2082], ["Ca", "2g", 0, 0, 0.4105], ["Ag", "1d", 0.5, 0.5, 0.5], ["Sn", "2h", 0.5, 0.5, 0.1039], ["Sn", "2h", 0.5, 0.5, 0.3108]]}}, "values": {"formation_energy_eV_per_atom": -0.61, "energy_above_hull_meV_per_atom": 90, "cohesive_energy_eV_per_atom": 3.24, "band_gap_eV": 0.0, "states_at_fermi_level_per_eV_per_atom": 0.35, "unenhanced_sommerfeld_coefficient_mJ_per_K2_per_mol_of_atoms": 0.84, "density_g_per_cm3": 4.77, "volume_Å3_per_atom": 27.27, "magnetic_order": "none", "formation_energy_with_spin_orbit_eV_per_atom": -0.611, "band_gap_with_spin_orbit_eV": 0.0, "states_at_fermi_level_with_spin_orbit_per_eV_per_atom": 0.35, "dimensions_of_bonding": 3, "is_polar": false, "nearest_neighbours_Å": {"Ca–Ag": 3.17, "Ca–Sn": 3.3}, "neighbours": {"Ca1": "8 Sn at 3.37 Å and 4 Ca at 3.56 Å", "Ca2": "8 Sn at 3.36 Å and 4 Ca at 3.56 Å", "Ca3": "4 Ag at 3.17 Å, 4 Sn at 3.30 Å and 4 Ca at 3.56 Å", "Ag": "8 Ca at 3.17 Å and 4 Ag at 3.56 Å", "Sn1": "8 Ca (4 at 3.36 and 4 at 3.37 Å) and 4 Sn at 3.56 Å [cuboctahedron]", "Sn2": "8 Ca (4 at 3.30 and 4 at 3.36 Å) and 4 Sn at 3.56 Å"}, "lowest_mixture_of_other_formulas": [{"formula": "Ca3AgSn3", "space_group": "C2/m", "share_of_atoms": 0.7, "formation_energy_eV_per_atom": -0.672, "structure_is_from": "Alexandria"}, {"formula": "Ca2Sn", "space_group": "Pnma", "share_of_atoms": 0.3, "formation_energy_eV_per_atom": -0.766, "structure_is_from": "the Materials Project"}], "energy_above_that_mixture_meV_per_atom": 90}, "notes_on_the_results": {"notes": ["No moments survive from a start with parallel spins."]}, "run_times": {"relaxation_and_ground_state": ["The learned potential PET-MAD, first guess at the structure, which DFT may not use (10 atoms): 17 s on 4 vCPUs (AMD EPYC).", "r²SCAN single point, 4 runs (10 atoms): from 9 s (128 k-points, light settings) to 24 s (392 k-points) on 4 vCPUs (AMD EPYC), summing to 68 s.", "r²SCAN relaxation, 2 runs (10 atoms, 4 steps): 9 s (144 k-points) and 13 s (392 k-points) on 16 vCPUs (AMD EPYC).", "r²SCAN single point with band energies (10 atoms, 162 k-points, bands at 100 k-points): 13 s on 16 vCPUs (AMD EPYC).", "r²SCAN single point with density of states (10 atoms, 98 k-points, 784-point k-mesh for the density of states): 24 s on 4 vCPUs (AMD EPYC).", "r²SCAN+SOC single point with density of states (10 atoms, 98 k-points, 784-point k-mesh for the density of states): 34 s on 16 vCPUs (AMD EPYC).", "Together these used 26 vCPU-minutes."]}}